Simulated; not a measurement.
{"formula": "K2Zn3ScF12", "space_group": "R-3m", "property": "Bader charges", "method": {"name": "r²SCAN, with Bader's analysis of the density", "program": "our DFT code", "known_error": "In our tests on over 100 crystals, our DFT code's and VASP's mean charges of an element differed by 0.01 e in the median, and by about 0.3 e at most, in perchlorates, where our DFT code's match a calculation with all the electrons."}, "notes": ["Sites are numbered by element in the order of the structure's list, and are given only where an element's atoms differ by 0.05 e or more.", "A Bader charge is not an oxidation state: in a salt it's usually smaller, and in an alloy it also counts how the atoms share the space.", "Our own script averages the atoms' charges, and gives any maximum of the density on a bond between two like atoms of a non-metal or metalloid to those atoms.", "Electrons between the atoms, as in an electride, count as an atom's unless the density has a maximum there."], "caution": "The crystal's structure or ground state is in some doubt; see the notes after the results.", "structure": {"cell": {"a": 7.203, "c": 18.558}, "sites": [["K", "6c", 0, 0, 0.3921], ["Zn", "9d", 0.5, 0, 0.5], ["Sc", "3a", 0, 0, 0], ["F", "18h", 0.133, 0.867, 0.185], ["F", "18h", 0.1352, 0.8648, 0.9409]], "relaxed_in": "r²SCAN", "starting_structure": "a calculated one from the Alexandria database"}, "values": {"mean_charges_e": {"K": 0.95, "Zn": 1.63, "Sc": 2.24, "F": -0.75}, "charges_of_unlike_sites_e": {"F1": -0.71, "F2": -0.79}, "mean_basin_volumes_Å3": {"K": 24.4, "Zn": 7.8, "Sc": 8.0, "F": 15.7}}, "ground_state": {"method": "r²SCAN", "program": "our DFT code", "energy_above_hull_meV_per_atom": 45, "magnetic_order": "none"}, "notes_on_the_results": {"notes": ["The basins leave out 3% of the cell, where the density is under 0.001 electrons per bohr³.", "The remaining notes are on the crystal's structure and ground state.", "The ground state's Fermi level lies about 0.4 eV below a gap of about 5.4 eV, with 1 hole between them for every 18 atoms.", "By the formula's charges, its anions' p bands have holes, which r²SCAN tends to spread too far. A real crystal would probably trap those, on single anions or between two, and so have a gap."]}, "run_times": {"this_property": ["Our DFT code, r²SCAN single point with Bader charges (18 atoms, 7×7×7 k-mesh, spin-polarised): 58 s on 16 vCPUs (Intel Xeon)."]}}